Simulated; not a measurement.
{"material": "amorphous Si₅₈Al₂₅La₁₇ oxynitride with 39% N", "family": "silicate, aluminate and oxynitride glasses", "design": {"Al": 25, "Mg": 0, "Sr": 0, "La": 17, "Y": 0, "Sc": 0, "Ta": 0, "Ti": 0, "nitrogen": 39}, "nominal_atomic_percent": {"Si": 23.22, "Al": 10.01, "La": 6.81, "O": 36.58, "N": 23.39}, "method": "A learned potential (a NEP fitted to r²SCAN) cooled 16 melts of about 399 atoms from 3897 K at 7 K/ps in LAMMPS. Anions were kept from pairing in the melts, and any percentage of N in the name is of the anions. The densities and neighbours are the potential's, at 300 K, over the 16 that stayed amorphous. The mean coordination counts the anions around a cation, which lie within 2.4 Å of Al, 3.2 Å of La and 2.1 Å of Si, or 0.1 Å more for nitrogen. The neighbours are counted in the same way. The rest are means over small cells, which the potential quenched faster. r²SCAN in the DFT code relaxed the atoms without spin, in a cell whose volume the potential had set, and HSE06 was run on the result. A gap lies between a cell's highest filled and lowest empty levels at Γ, so tail and defect states count. The formation energy is from the elements' crystals and O₂ and N₂ molecules, with no correction. The quench is many orders of magnitude faster than any real melt's, and the glass has no hydrogen or pores, so a deposited film may be denser or lighter. This composition may crystallise, unmix or lose nitrogen when it is really melted.", "check_against_measurements": {"summary": "This method's density was compared with 56 measurements on bulk silicate, aluminate and oxynitride glasses, of which 23 were new after the potential's last refit. It was 4% low on average and 11% low at worst, in the only glass with Ta, and a change between two glasses was off by 3.7% (root mean square). Only one glass had Ti, and every one with nitrogen also had Mg, Sr, Sc, Y or La. The number density is the same quantity over the known mean mass, so it has the same errors. No deposited film was compared, and nor was any gap, formation energy or coordination number.", "properties": {"density": {"bar": "met", "least_change_taken_as_resolved": "8%"}, "number density": {"bar": "met", "least_change_taken_as_resolved": "8%"}}}, "density_g_per_cm3": {"mean": 3.557, "standard_error": 0.008}, "atoms_per_nm3": {"mean": 77.052, "standard_error": 0.173}, "mean_coordination": {"mean": 4.58, "standard_error": 0.014}, "formation_energy_ev_per_atom": {"mean": -2.335, "standard_error": 0.015}, "r2scan_gap_ev": {"mean": 3.128, "standard_error": 0.136}, "hse06_gap_ev": {"mean": 4.289, "standard_error": 0.117}, "each_glass_density_g_per_cm3": [3.544, 3.57, 3.566, 3.574, 3.56, 3.544, 3.507, 3.586, 3.533, 3.602, 3.497, 3.545, 3.526, 3.587, 3.618, 3.557], "neighbours": {"Al": {"O": {"number": 2.562, "distance_angstrom": 1.81}, "N": {"number": 1.593, "distance_angstrom": 1.889}}, "La": {"O": {"number": 4.977, "distance_angstrom": 2.6}, "N": {"number": 2.187, "distance_angstrom": 2.728}}, "Si": {"O": {"number": 1.889, "distance_angstrom": 1.656}, "N": {"number": 2.118, "distance_angstrom": 1.729}}}, "small_cells": {"asked": 6, "relaxed": 6, "with_hse06": 6, "whose_relaxation_ended_early": 0, "with_crystalline_order": 0}, "run_times": ["a learned potential's quench at 7 K/ps in LAMMPS, 4 melts to a run, 4 runs (397 to 402 atoms): 3,137 to 4,922 s each on 4 vCPUs (AMD EPYC, Intel Xeon).", "a learned potential's quench of 6 small cells in LAMMPS (80 atoms): 243 s on 4 vCPUs (AMD EPYC).", "r²SCAN relaxation, 6 runs (80 atoms): 21 to 52 s each on 16 vCPUs (AMD EPYC).", "r²SCAN single point, 6 runs (80 atoms): 7 to 14 s each on 16 vCPUs (AMD EPYC, Intel Xeon).", "HSE06 single point, 6 runs (80 atoms): 12 to 23 s each on 16 vCPUs (AMD EPYC)."]}